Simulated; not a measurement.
{"formula": "Ir2VGa", "space_group": "I4/mmm", "property": "orbital make-up of the electronic states", "method": {"name": "r²SCAN, with Löwdin's projections of the states", "program": "our DFT code", "known_error": "In our tests on 61 crystals, our DFT code and VASP agreed within 0.05 eV on a centre and 1 point on a share nine times in ten, but another choice of orbitals often changes a share by 10 to 60% of itself, and typically moves a centre by 0.1 eV, or by 0.3 for an early metal's d and 0.7 for a metal's p."}, "notes": ["Our DFT code projects the states on free atoms' orbitals, made orthogonal by Löwdin's method, and our own script averages over energy, so counts and shares are approximate.", "A shell's centre is the mean energy of the middle 80% of its filled states, over all its element's atoms, and its marks are the means around their 10% and 90% points. Its count includes its share of the bonds, so a formally empty shell has one too.", "Energies are from the Fermi level, and states are counted down to −12 eV, or −17 for V 3d, Ga 4s and Ga 4p. A shell may have gaps between its marks, so its centre is a mean and needn't be a level. Weight in a distant band can pull a mark far out, and the centre too.", "Densities of states are of both spins, and are converged to about 5%, except beside narrow peaks and in dips. Those at the Fermi level are averaged over about 0.1 eV, so beside a steep edge they take in its tail.", "The rest of the states lies in shells that aren't named, such as most elements' outer s, or in no orbital, as between the atoms. Most metals' empty p shells aren't projected on, so their neighbours' counts and shares take in part of that weight.", "These states are calculated without spin–orbit coupling, which would split Ir 5d.", "The remaining notes are on the crystal's structure and ground state.", "r²SCAN can give a metal moments that are too large, or that the real one lacks, and can choose the wrong order."], "caution": "The crystal's structure or ground state is in some doubt; see the notes after the results.", "values": {"filled_shells": {"Ir 5d": {"electrons_per_atom": 8.0, "centre_eV": -3.45, "lower_mark_eV": -5.8, "upper_mark_eV": -1.2}, "V 3d": {"electrons_per_atom": 3.8, "centre_eV": -2.69, "lower_mark_eV": -5.6, "upper_mark_eV": -0.3}, "Ga 4s": {"electrons_per_atom": 1.2, "centre_eV": -8.09, "lower_mark_eV": -10.1, "upper_mark_eV": -2.4}, "Ga 4p": {"electrons_per_atom": 2.5, "centre_eV": -4.61, "lower_mark_eV": -7.3, "upper_mark_eV": -1.3}}, "states_at_the_fermi_level_per_eV_per_atom": 0.56, "mean_states_per_eV_per_atom_in_ranges_from_the_fermi_level": {"−1.5 to 0 eV": 0.58, "−0.3 to 0 eV": 0.63, "0 to 0.3 eV": 0.41, "0 to 1.5 eV": 0.94}, "shares_at_the_fermi_level_percent": {"V 3d": 55, "Ir 5d": 32, "Ga 4p": 6, "Ga 4s": 1, "the rest": 5}, "states_at_the_fermi_level_per_eV_per_atom_of_its_element": {"Ir 5d": 0.36, "V 3d": 1.22, "Ga 4s": 0.021, "Ga 4p": 0.14}}, "structure": {"cell": {"a": 3.966, "c": 7.046}, "sites": [["Ir", "4d", 0, 0.5, 0.25], ["V", "2a", 0, 0, 0], ["Ga", "2b", 0, 0, 0.5]], "relaxed_in": "r²SCAN", "starting_structure": "a calculated one from the Alexandria database"}, "ground_state": {"method": "r²SCAN", "program": "our DFT code", "energy_above_hull_meV_per_atom": 8, "magnetic_order": "ferromagnetic"}, "notes_on_the_results": {"notes": ["Within 1.5 eV of the Fermi level the density of states, per eV and atom and averaged over about 0.1 eV, is highest (1.25) at +1.25 eV. Within 1.5 eV of the Fermi level it is lowest (0.36) at +0.15 eV.", "The remaining notes are on the crystal's structure and ground state.", "In its magnetic order, a distortion shifts atoms by up to 0.03 Å, which is averaged out in the structure that is given."]}, "run_times": {"this_property": ["Our DFT code, r²SCAN single point with density of states, 2 runs (8 atoms, 2,890-point k-mesh for the density of states, spin-polarised): 49 s (1,568 k-points) and 1.7 min (405 k-points) on 16 vCPUs (Intel Xeon)."]}}